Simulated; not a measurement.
{"formula": "Pd5Ag2Sn", "space_group": "I4/mmm", "property": "plasma frequency and Fermi velocity", "method": {"name": "r²SCAN", "program": "The DFT code and BoltzTraP2 26.3.1", "known_error": "In our tests on 28 metals, its plasma frequencies missed the measured ones by 13% in the median and were mostly too high, most of all in the magnets Fe and FeSn, at 1.7 and 2.6 times the measured."}, "notes": ["BoltzTraP2 interpolated the bands from 1066 irreducible k-points. The sums over the Fermi surface are at 300 K, without spin–orbit coupling. The plasma frequency is Drude's, unscreened. All electrons are taken to have one mean free path λ, which isn't calculated. Correlations that make electrons heavier are left out."], "structure": {"cell": {"a": 4.121, "c": 15.091}, "sites": [["Pd", "2a", 0, 0, 0], ["Pd", "8g", 0, 0.5, 0.1224], ["Ag", "4e", 0, 0, 0.2494], ["Sn", "2b", 0, 0, 0.5]], "relaxed_in": "r²SCAN", "starting_structure": "a calculated one from the Alexandria database"}, "values": {"plasma_frequency_eV": 3.29, "rms_fermi_velocity_1e5_m_per_s": 6.42, "resistivity_times_mean_free_path_1e-16_ohm_m2": 30.9, "lowest_plasma_frequency_eV": 3.26, "highest_plasma_frequency_eV": 3.35, "resistivity_times_mean_free_path_along_best_axis_1e-16_ohm_m2": 30.8, "resistivity_times_mean_free_path_along_worst_axis_1e-16_ohm_m2": 31.1}, "ground_state": {"method": "r²SCAN", "program": "dft", "energy_above_hull_meV_per_atom": 0, "magnetic_order": "none"}, "notes_on_the_results": {"notes": ["The plasma frequency is 3.26 eV in the ab plane and 3.35 along c, with a root mean square of 3.29. On their own k-mesh, these sums have 0.16 states per eV and atom at the Fermi level.", "The resistivity times λ is 30.8 × 10⁻¹⁶ Ω m² in the ab plane and 31.1 along c, with a harmonic mean of 30.9."]}, "run_times": {"this_property": ["r²SCAN single point with band energies, 2 runs (8 atoms, 400 k-points): 13 s (bands at 65 k-points) and 18 s (bands at 161 k-points) on 4 vCPUs (AMD EPYC).", "r²SCAN single point with band energies, 5 runs (8 atoms, 400 k-points): from 14 s (bands at 320 k-points) to 17 s (bands at 1,066 k-points) on 16 vCPUs (AMD EPYC), summing to 78 s.", "BoltzTraP2, band interpolation and Boltzmann transport, 4 runs (8 atoms, 7 bands): from 9 s (65 irreducible k-points) to 23 s (1,066 irreducible k-points) on 4 vCPUs (AMD EPYC), summing to 53 s.", "Together these used 26 vCPU-minutes."]}}